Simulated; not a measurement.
{"formula": "Na3Cd2FeO6", "space_group": "C2/m", "property": "band gap", "method": {"name": "HSE06, without phonons or spin–orbit coupling", "program": "dft", "known_error": "In our tests on 44 magnetic insulators of 3d metals, HSE06 missed the measured gap, mostly an edge of absorption, by 0.7 eV on average, and was usually too wide."}, "notes": ["Whether the gap is direct is judged in the zone of the magnetic cell, which is twice as large as the crystal's primitive cell and folds its bands.", "The remaining notes are on the crystal's structure and ground state.", "r²SCAN+U can choose the wrong magnetic order, or give one to a crystal that really has none."], "values": {"band_gap_eV": 1.85, "gap_type": "indirect", "least_direct_gap_eV": 1.97, "sizes_of_the_largest_moments_within_atomic_spheres_μB": {"Fe": 2.97}}, "structure": {"cell": {"a": 5.59, "b": 9.649, "c": 5.654, "beta": 109.89}, "sites": [["Na", "2a", 0, 0, 0], ["Na", "4g", 0, 0.3372, 0], ["Cd", "4h", 0, 0.1673, 0.5], ["Fe", "2d", 0, 0.5, 0.5], ["O", "4i", 0.288, 0, 0.7001], ["O", "8j", 0.2107, 0.3588, 0.7116]], "relaxed_in": "r²SCAN+U (U = 2.5 eV on Fe)", "starting_structure": "a calculated one from the Alexandria database"}, "ground_state": {"method": "r²SCAN+U", "program": "dft", "energy_above_hull_meV_per_atom": 24, "band_gap_eV": 0.85, "magnetic_order": "antiferromagnetic"}, "run_times": {"this_property": ["HSE06 single point with band energies (24 atoms, 32 k-points, bands at 9 k-points, spin-polarised): 85 s on 16 vCPUs (Intel Xeon)."]}}